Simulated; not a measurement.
{"formula": "CuIrS2", "space_group": "P2_1/m", "property": "relaxed structure and formation energy", "method": {"name": "r²SCAN", "program": "dft", "known_error": "On compounds other than oxides and halides in our tests, it missed measured formation enthalpies by 0.06 eV per atom and volumes by 1.6% on average. Its competing phases and elements may have used any of our builds. Put on one zero, their energies agreed within 0.13 meV per atom in nine of ten, but about one magnetic run in fifty ended in another state."}, "notes": ["The values with spin–orbit coupling rest on a further run, with no atom moved. All the others leave it out.", "The hull is built from a list of measured and predicted phases of these elements, in the same method. Most of those were relaxed by a learned potential and then loosely by DFT, which in a few left the potential's cell as it was.", "In our tests the cohesive energies of 22 transition metals missed by 0.4 eV per atom on average, and a compound carries its elements' errors in proportion.", "A label such as S1 counts that element's sites, in the structure's order.", "The formation energy is relative to fcc Cu, fcc Ir and orthorhombic S₈.", "Our list of phases has no other structure of this formula, so none was compared.", "r²SCAN puts Cu's and Ag's filled d levels too high, so such a compound's gap is typically 0.6 to 1.1 eV too narrow, and can close."], "structure": {"cell": {"a": 6.198, "b": 3.582, "c": 6.909, "beta": 107.37}, "sites": [["Cu", "2e", 0.1994, 0.25, 0.0029], ["Ir", "2e", 0.7494, 0.25, 0.4919], ["S", "2e", 0.1353, 0.25, 0.6799], ["S", "2e", 0.3504, 0.25, 0.3259]], "relaxed_in": "r²SCAN", "before_relaxation": {"source": "a calculated one from the Alexandria database", "space_group": "P2_1/m", "cell": {"a": 6.259, "b": 3.614, "c": 6.927, "beta": 107.46}, "sites": [["Cu", "2e", 0.1912, 0.25, 0.0036], ["Ir", "2e", 0.7491, 0.25, 0.4902], ["S", "2e", 0.1334, 0.25, 0.6787], ["S", "2e", 0.3502, 0.25, 0.3285]]}}, "values": {"formation_energy_eV_per_atom": -0.382, "energy_above_hull_meV_per_atom": 51, "cohesive_energy_eV_per_atom": 4.61, "band_gap_eV": 1.13, "gap_is_direct": false, "least_direct_gap_eV": 1.33, "density_g_per_cm3": 7.26, "volume_Å3_per_atom": 18.3, "magnetic_order": "none", "formation_energy_with_spin_orbit_eV_per_atom": -0.383, "band_gap_with_spin_orbit_eV": 1.14, "least_direct_gap_with_spin_orbit_eV": 1.33, "dimensions_of_bonding": 3, "is_polar": false, "nearest_neighbours_Å": {"Cu–S": 2.15, "Ir–S": 2.36}, "neighbours": {"Cu": "2 S at 2.15 Å (166° apart)", "Ir": "6 S (1 at 2.36, 4 at 2.37 and 1 at 2.40 Å) [IrS₆ octahedron, angles 82 to 101°]", "S1": "1 Cu at 2.15 Å and 3 Ir (1 at 2.36 and 2 at 2.37 Å)", "S2": "1 Cu at 2.15 Å and 3 Ir (2 at 2.37 and 1 at 2.40 Å)"}, "shortest_distances_of_other_pairs_Å": {"Cu–Cu": 3.04, "Ir–Ir": 3.56, "Cu–Ir": 3.79}, "lowest_mixture_of_other_formulas": [{"formula": "CuIr2S4", "space_group": "Fd-3m", "share_of_atoms": 0.875, "formation_energy_eV_per_atom": -0.495, "structure_is_from": "the Materials Project"}, {"formula": "Cu", "share_of_atoms": 0.125}], "energy_above_that_mixture_meV_per_atom": 51}, "notes_on_the_results": {"notes": ["DFT reaches this structure both by itself and after a learned potential has taken the relaxation's first steps. No distortion of lower symmetry was looked for, except any that an order of spins or orbitals brings, so the crystal may be unstable against one.", "Through its 6 S, Ir shares edges with 6 Ir. That count leaves out Cu.", "No moments survive from a start with parallel spins.", "The band gap is indirect, from a point near k = (0.12, 0.19, −0.47) to a point near k = (0.29, 0.29, −0.39). At their nearest, the two edges' k-points lie 0.28 Å⁻¹ apart. The least direct gap lies at a point near k = (0.5, 0, −0.16). Here k is in the reciprocal axes of the conventional cell."]}, "run_times": {"relaxation_and_ground_state": ["The learned potential PET-MAD, first guess at the structure, which DFT may not use (8 atoms): 14 s on 4 vCPUs (AMD EPYC).", "r²SCAN single point, 4 runs (8 atoms): from 5 s (48 k-points) to 15 s (270 k-points) on 4 vCPUs (AMD EPYC), summing to 44 s.", "r²SCAN relaxation, 2 runs (8 atoms): 8 s (36 k-points, 4 steps) and 15 s (72 k-points, 8 steps) on 4 vCPUs (AMD EPYC).", "r²SCAN single point with band energies, 4 runs (8 atoms, 72 k-points): from 6 s (bands at 15 k-points) to 15 s (bands at 78 k-points) on 4 vCPUs (AMD EPYC), summing to 46 s.", "r²SCAN+SOC single point with band energies (8 atoms, 48 k-points, bands at 17 k-points): 8 s on 16 vCPUs (AMD EPYC).", "Together these used 11 vCPU-minutes."]}}